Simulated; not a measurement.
{"formula": "Cu2HgSiSe2S2", "space_group": "Fmm2", "property": "point defect", "of": {"defect": "N on S's site"}, "method": {"name": "r²SCAN supercell at one k-point, searched from several starting structures in PBEsol, corrected for its size, and set against HSE06's band edges", "program": "VASP 6.6.1, with our DFT code for the band edges and the permittivity, and pydefect 0.10.1 for the correction", "known_error": "Twenty-four acceptors' levels were 0.26 eV from measured ones on average, and mostly too deep; formation energies were 0.5 eV off for Schottky and Frenkel pairs, nearly all in halides, and a like calculation of neutral oxygen vacancies was 0.8 eV off."}, "notes": ["Charges from +1 to −1 were calculated, in a supercell of 48 atoms whose images lie 10.3 Å apart. There, at one mean-value k-point, away from Γ, VASP relaxed eight defect structures with PBEsol, and then, with r²SCAN, the best at each charge that the defect held. A relaxation stops, often at its first step in the second functional, once it is predicted to gain under 4 meV more in the first or 8 meV in the second, and that gain is counted. One that runs out of steps may have up to 50 meV left. The size correction (after Kumagai and Oba) uses a static permittivity of 10.9 to 17.2 by axis, from our DFT code's perturbation theory with r²SCAN. That functional gives this crystal a direct gap of only 0.53 eV, so the permittivity is a rough one, from a coarse k-mesh that avoids the points of high symmetry.", "N₂ is taken as no richer than at 1000 K and 1 bar, and all else is at 0 K.", "Only the nearest neighbours are listed, so longer bonds may be left out.", "The remaining notes are on the crystal's structure and ground state.", "r²SCAN puts Cu's and Ag's filled d levels too high, so such a compound's gap is typically 0.6 to 1.1 eV too narrow, and can close."], "structure": {"cell": {"a": 7.92, "b": 7.962, "c": 10.574}, "sites": [["Cu", "8b", 0.25, 0.25, 0], ["Hg", "4a", 0, 0, 0.2376], ["Si", "4a", 0, 0, 0.7272], ["Se", "8c", 0, 0.2195, 0.8681], ["S", "8d", 0.2167, 0, 0.6043]], "relaxed_in": "r²SCAN", "starting_structure": "a calculated one from the Open Quantum Materials Database"}, "values": {"host_band_gap_eV": 1.32, "stable_charges": [0, -1], "transition_levels": [{"charges": "0/-1", "above_valence_band_eV": 0.04, "below_conduction_band_eV": 1.28, "kind": "shallow acceptor"}], "formation_energy_with_fermi_level_at_valence_band_top_eV": {"0": 3.48, "-1": 3.52}, "formation_energy_with_fermi_level_in_mid_gap_eV": 2.86, "growth_for_these_energies": {"favours_the_defect": "most", "chemical_potentials_from_elements_at_0_K_eV": {"N": -1.83, "S": -0.88}, "in_equilibrium_with": ["the phases into which the crystal would decompose, in its place", "elemental Hg", "solid HgSe from the Materials Project", "solid Cu₅Si₂S₇ (structure by analogy)", "solid Hg₂SiSe₄ (structure by analogy)", "solid Cu₂HgSiSe₄ from the Materials Project", "solid Si₃N₄ from the Materials Project"]}}, "ground_state": {"method": "r²SCAN", "program": "our DFT code", "energy_above_hull_meV_per_atom": 23, "magnetic_order": "none"}, "notes_on_the_results": {"notes": ["Aligned by the mean electrostatic potential, HSE06's valence-band top lies 0.66 eV below r²SCAN's, and its conduction-band bottom 0.11 eV above r²SCAN's, whose gap is 0.54 eV with the supercell's settings. These values leave out spin–orbit coupling, which hardly changes the ground state's gap. Unless it is said below, a deep level stays put while those edges move, so its depth changes by that edge's shift.", "The level (0/−1) is shallow: no deeper state of its hole was found by a search that began in PBEsol, and a hydrogen-like model with a calculated band mass of 0.54 free-electron masses binds it by roughly 0.038 eV.", "At a charge of −1, it has 1 Si at 1.70 Å, 2 Cu at 1.97 Å and 1 Hg at 2.26 Å, where S had 1 Si at 2.15 Å, 2 Cu at 2.29 Å and 1 Hg at 2.65 Å.", "These energies put the crystal 23 meV per atom above its competing phases of other formulas, which is within the functional's error, so it is taken as level with them, which narrows the chemical potentials' range or fixes them."]}, "run_times": {"this_property": ["Our DFT code, r²SCAN single point (8 atoms, 4×4×4 k-mesh): 5 s on 4 vCPUs (AMD EPYC).", "Our DFT code, HSE06 single point with band energies (8 atoms, 5×5×5 k-mesh, bands at 2 k-points): 83 s on 16 vCPUs (AMD EPYC).", "Our DFT code, r²SCAN single point with band energies (8 atoms, 5×5×5 k-mesh, bands at 4 k-points): 11 s on 4 vCPUs (AMD EPYC).", "Our DFT code, r²SCAN DFPT permittivity and Born charges with their ground state (8 atoms, 4×4×4 k-mesh): 7.1 min on 4 vCPUs (AMD EPYC).", "Our DFT code, r²SCAN DFPT Γ-point phonons with their ground state (8 atoms, 4×4×4 k-mesh): 27 s on 16 vCPUs (AMD EPYC).", "pydefect, finite-size charge corrections, 7 runs: 2 s each on 4 vCPUs (AMD EPYC), summing to 14 s.", "Its runs, timed or not, include those on the perfect crystal, and any on an element, but not those behind its hull of competing phases."]}}